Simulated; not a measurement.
{"formula": "NdGa2Al2", "space_group": "I4/mmm", "property": "phonon spectrum", "method": {"name": "harmonic phonons by finite displacements in r²SCAN", "program": "Our DFT code for the forces and phonopy 4.13 for the interpolation, with our own scripts for the force constants and sums", "known_error": "In our tests on crystals that r²SCAN makes metals without moments, the entropy at 298 K was typically 2% from the measured one and at worst 13% too low (13 crystals), the highest optical frequency at Γ, without any longitudinal shift, typically 4% and at worst 14% (14), and the zone's boundary wasn't tested."}, "notes": ["The force constants are from frozen waves at 10 distinct wavevectors, on a superlattice that is at least 11 Å across.", "The electrons are smeared by 0.15 eV, which weakens any anomaly that comes from the Fermi surface.", "The sums over the modes are given whether or not the crystal survives to each temperature, and leave out anharmonicity, thermal expansion and the electrons' part.", "The sums also lack the part of the 4f electrons that are held in the core.", "The k-points can move a metal's low modes far: in our tests a denser mesh raised one by half in one metal, and made a large imaginary one real in another.", "An instability that the Fermi surface causes between the calculated wavevectors could be missed, as could a weak one to a uniform strain.", "The Debye temperature is that of a Debye spectrum with the same mean frequency, and can lie far from the usual one, which rests on the sound waves.", "The dispersion's lines are in the reciprocal axes of the conventional cell, and run from Γ up to the wave that doubles the primitive cell. A point with * is interpolated, which is least sure for the lowest branches, and can make a real mode imaginary.", "Wavevectors q are in the reciprocal axes of the conventional cell.", "Our tests of these vibrations against measurement had no crystal with a partly filled 4f shell in the core.", "The remaining notes are on the crystal's structure and ground state.", "Nd is calculated as trivalent, with its 4f electrons held in the core, so their moment and levels are left out. Its PAW file is pslibrary's, regenerated with an added f projector that was set by agreement with VASP."], "values": {"has_imaginary_modes": false, "highest_frequency_cm-1": 303, "optical_frequencies_at_gamma_cm-1": [91, 91, 106, 125, 125, 228, 233, 234, 234, 286, 288, 288], "frequencies_at_zone_boundary_cm-1": {"q = (0, 0, 1)": [33, 33, 88, 89, 89, 131, 131, 144, 170, 232, 232, 237, 286, 286, 292], "q = (1/2, 0, 1/2)": [76, 82, 92, 100, 103, 105, 135, 144, 186, 248, 248, 262, 262, 277, 280], "q = (1/2, 1/2, 0)": [84, 85, 88, 98, 114, 126, 163, 168, 187, 211, 212, 267, 272, 286, 303]}, "dispersion_cm-1": {"(ζ, 0, 0)": {"ζ = 0": [0, 0, 0, 91, 91, 106, 125, 125, 228, 233, 234, 234, 286, 288, 288], "ζ = 1/4*": [43, 56, 84, 97, 99, 118, 121, 126, 204, 233, 243, 263, 270, 282, 283], "ζ = 1/2": [81, 88, 95, 102, 103, 106, 132, 142, 187, 242, 251, 261, 262, 272, 284], "ζ = 3/4*": [72, 75, 80, 95, 99, 123, 135, 147, 171, 224, 240, 258, 274, 278, 292], "ζ = 1": [33, 33, 88, 89, 89, 131, 131, 144, 170, 232, 232, 237, 286, 286, 292]}, "(ζ, ζ, 0)": {"ζ = 0": [0, 0, 0, 91, 91, 106, 125, 125, 228, 233, 234, 234, 286, 288, 288], "ζ = 1/8*": [30, 36, 67, 99, 102, 106, 121, 125, 218, 218, 249, 250, 278, 281, 290], "ζ = 1/4": [58, 62, 92, 98, 113, 125, 132, 133, 206, 209, 259, 263, 267, 273, 289], "ζ = 3/8*": [79, 79, 88, 97, 115, 126, 154, 158, 194, 209, 229, 265, 270, 287, 294], "ζ = 1/2": [84, 85, 88, 98, 114, 126, 163, 168, 187, 211, 212, 267, 272, 286, 303]}, "(0, 0, ζ)": {"ζ = 0": [0, 0, 0, 91, 91, 106, 125, 125, 228, 233, 234, 234, 286, 288, 288], "ζ = 1/4*": [10, 10, 36, 89, 89, 103, 125, 125, 223, 234, 234, 234, 286, 288, 288], "ζ = 1/2": [22, 22, 67, 87, 87, 105, 127, 127, 208, 233, 233, 235, 286, 286, 288], "ζ = 3/4*": [30, 30, 84, 88, 88, 124, 129, 129, 187, 232, 232, 236, 286, 286, 290], "ζ = 1": [33, 33, 88, 89, 89, 131, 131, 144, 170, 232, 232, 237, 286, 286, 292]}}, "density_of_states": {"bin_width_cm-1": 20, "percent_of_modes": [0, 1, 2, 6, 18, 11, 8, 6, 2, 5, 4, 5, 7, 15, 9, 0]}, "mean_frequency_cm-1": 172, "mean_frequency_by_element_cm-1": {"Nd": 91, "Ga": 153, "Al": 232}, "debye_temperature_of_the_mean_frequency_K": 331, "widest_gap_cm-1": 0, "zero_point_energy_meV_per_atom": 32.0, "vibrational_free_energy_meV_per_atom": {"50 K": 32, "100 K": 28, "200 K": 9, "298 K": -21, "600 K": -155, "1000 K": -392}, "vibrational_entropy_J_per_K_mol_atoms": {"50 K": 3.6, "100 K": 11.4, "200 K": 24.5, "298 K": 33.5, "600 K": 50.3, "1000 K": 62.9}, "isochoric_heat_capacity_J_per_K_mol_atoms": {"50 K": 7.3, "100 K": 15.4, "200 K": 21.6, "298 K": 23.3, "600 K": 24.5, "1000 K": 24.8}, "isochoric_specific_heat_at_298_K_J_per_g_K": 0.345, "mean_on_site_force_constant_N_per_m": {"Nd": 76, "Ga": 116, "Al": 91}, "rms_displacement_along_one_axis_at_298_K_Å": {"Nd": 0.092, "Ga": 0.094, "Al": 0.098}, "rms_displacement_along_one_axis_at_0_K_Å": {"Nd": 0.037, "Ga": 0.044, "Al": 0.056}, "rms_displacement_by_axis_at_298_K_Å": {"Nd": {"c": 0.095, "perpendicular to c": 0.09}, "Ga": {"c": 0.094, "perpendicular to c": 0.094}, "Al": {"c": 0.098, "perpendicular to c": 0.098}}}, "structure": {"cell": {"a": 4.195, "c": 11.138}, "sites": [["Nd", "2a", 0, 0, 0], ["Ga", "4e", 0, 0, 0.3884], ["Al", "4d", 0, 0.5, 0.25]], "relaxed_in": "r²SCAN", "starting_structure": "a calculated one from the Materials Project"}, "ground_state": {"method": "r²SCAN", "program": "our DFT code", "energy_above_hull_meV_per_atom": 4, "magnetic_order_without_4f_moments": "none"}, "notes_on_the_results": {"notes": ["The zone's boundary is listed only where a wave doubles the cell. The softest mode there has 64% of its kinetic energy on Nd and 32% on Ga, and moves the atoms mostly perpendicular to c. Nd moves furthest.", "The spectrum has no gap wider than 6 cm⁻¹."]}, "run_times": {"this_property": ["Our DFT code, r²SCAN single point (5 atoms, 1,152 k-points): 23 s on 4 vCPUs (Intel Xeon).", "Our DFT code, r²SCAN single point, 35 runs: from 11 s (5 atoms, 1,152 k-points) to 2.8 min (20 atoms, 288 k-points) on 16 vCPUs, summing to 43 min.", "phonopy, phonon spectrum and thermal properties from given force constants (5 atoms): 2 s on 4 vCPUs (AMD EPYC).", "phonopy, phonon density of states from given force constants (5 atoms): 2 s on 4 vCPUs (AMD EPYC).", "phonopy, phonon dispersion from given force constants (5 atoms): 2 s on 4 vCPUs (AMD EPYC).", "Together these used 12 vCPU-hours."]}}